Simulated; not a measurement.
{"formula": "Mn5Rh3", "space_group": "Cmmm", "property": "relaxed structure and formation energy", "method": {"name": "r²SCAN", "program": "dft", "known_error": "On magnetic metals in our tests, it missed measured formation enthalpies by 0.08 eV per atom and volumes by 2% on average. Its competing phases and elements may have used any of our builds. Put on one zero, their energies agreed within 0.13 meV per atom in nine of ten, but about one magnetic run in fifty ended in another state."}, "notes": ["A learned potential took the relaxation's first steps, and DFT finished it. No distortion of lower symmetry was looked for, except any that an order of spins or orbitals brings, so the crystal may be unstable against one.", "The hull is built from a list of measured and predicted phases of these elements, in the same method. Most of those were relaxed by a learned potential and then loosely by DFT, which in a few left the potential's cell as it was.", "In our tests the cohesive energies of 22 transition metals missed by 0.4 eV per atom on average, and a compound carries its elements' errors in proportion.", "The states at the Fermi level are averaged over about 0.1 eV.", "A label such as Mn1 counts that element's sites, in the structure's order.", "The formation energy is relative to antiferromagnetic δ-Mn (lower in r²SCAN than its usual form) and fcc Rh.", "Our list of phases has no other structure of this formula, so none was compared.", "r²SCAN can give a metal moments that are too large, or that the real one lacks, and can choose the wrong order.", "r²SCAN's large moments on Mn made several metals' volumes over 5% too large in our tests."], "caution": "Some of these results are doubtful; see the notes after them.", "values": {"formation_energy_eV_per_atom": -0.408, "energy_above_hull_meV_per_atom": 0, "cohesive_energy_eV_per_atom": 4.47, "band_gap_eV": 0.0, "states_at_fermi_level_per_eV_per_atom": 0.39, "unenhanced_sommerfeld_coefficient_mJ_per_K2_per_mol_of_atoms": 0.92, "density_g_per_cm3": 8.64, "volume_Å3_per_atom": 14.01, "magnetic_order": "ferrimagnetic", "kind_of_order_is_decided_in_this_method": true, "net_moment_μB_per_formula_unit": 4.64, "dimensions_of_bonding": 3, "is_polar": false, "nearest_neighbours_Å": {"Mn–Rh": 2.61, "Mn–Mn": 2.65}, "neighbours": {"Mn1": "4 Rh at 2.63 Å and 8 Mn (4 at 2.65 and 4 at 2.85 Å) [cuboctahedron]", "Mn2": "6 Mn (2 at 2.65 and 4 at 2.75 Å) and 6 Rh (2 at 2.65 and 4 at 2.73 Å) [cuboctahedron]", "Mn3": "6 Rh (2 at 2.61, 2 at 2.66 and 2 at 2.67 Å) and 6 Mn (4 at 2.75 and 2 at 2.85 Å) [cuboctahedron]", "Rh1": "8 Mn (4 at 2.61 and 4 at 2.65 Å) and 4 Rh at 2.87 Å [cuboctahedron]", "Rh2": "10 Mn at 2.63 to 2.73 Å and 2 Rh at 2.87 Å [cuboctahedron]"}, "lowest_mixture_of_other_formulas": [{"formula": "Mn2Rh", "space_group": "Cmcm", "share_of_atoms": 0.75, "formation_energy_eV_per_atom": -0.39, "structure_is_from": "Alexandria"}, {"formula": "MnRh", "space_group": "Pm-3m", "share_of_atoms": 0.25, "formation_energy_eV_per_atom": -0.42, "structure_is_from": "the Materials Project"}], "energy_above_that_mixture_meV_per_atom": -11}, "structure": {"cell": {"a": 7.439, "b": 7.572, "c": 3.98}, "sites": [["Mn", "2a", 0, 0, 0], ["Mn", "4e", 0.25, 0.25, 0], ["Mn", "4h", 0.2737, 0, 0.5], ["Rh", "2b", 0.5, 0, 0], ["Rh", "4j", 0, 0.2268, 0.5]], "relaxed_in": "r²SCAN", "before_relaxation": {"source": "a calculated one from the Alexandria database", "space_group": "Cmmm", "cell": {"a": 6.167, "b": 8.533, "c": 4.25}, "sites": [["Mn", "2a", 0, 0, 0], ["Mn", "4e", 0.25, 0.25, 0], ["Mn", "4h", 0.2529, 0, 0.5], ["Rh", "2b", 0.5, 0, 0], ["Rh", "4j", 0, 0.2453, 0.5]]}}, "notes_on_the_results": {"notes": ["The crystal's relaxation moved far from the starting structure."]}, "run_times": {"relaxation_and_ground_state": ["The learned potential PET-OMat, first guess at the structure, which DFT may not use (8 atoms): 10 s on 4 vCPUs (AMD EPYC).", "r²SCAN single point, 29 runs (spin-polarised): from 10 s (8 atoms, 72 k-points) to 50 s (16 atoms, 128 k-points, light settings) on 4 vCPUs (Intel Xeon), summing to 13 min.", "r²SCAN single point, 14 runs (spin-polarised): from 12 s (16 atoms, 128 k-points, light settings) to 43 s (16 atoms, 144 k-points, light settings) on 16 vCPUs, summing to 5.7 min.", "r²SCAN relaxation, 8 runs (8 atoms, spin-polarised): from 9 s (350 k-points, 5 steps) to 37 s (350 k-points, 10 steps) on 16 vCPUs, summing to 2.6 min.", "r²SCAN single point with band energies (8 atoms, 800 k-points, bands at 322 k-points, spin-polarised): 21 s on 16 vCPUs (Intel Xeon).", "Together these used 3.2 vCPU-hours."]}}